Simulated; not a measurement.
{"formula": "BaAg2Bi2", "space_group": "P4/nmm", "property": "relaxed structure and formation energy", "method": {"name": "r²SCAN+rVV10", "program": "our DFT code"}, "notes": ["A learned potential took the relaxation's first steps, and DFT finished it. No distortion of lower symmetry was looked for, except any that an order of spins or orbitals brings, so the crystal may be unstable against one.", "The values with spin–orbit coupling rest on a further run, with no atom moved. All the others leave it out. In our tests on six compounds, our DFT code and VASP differed by 0.01 eV per atom on average in the coupling's effect on the formation energy.", "The hull is built from a list of measured and predicted phases of these elements, in the same method. Most of those were relaxed by a learned potential and then loosely by DFT, which in a few left the potential's cell as it was.", "In our tests the cohesive energies of 22 transition metals missed by 0.4 eV per atom on average, and a compound carries its elements' errors in proportion.", "Without spin–orbit coupling, which lowers free atoms of Tl, Pb, Bi and Po, the cohesive energy is too high.", "The states at the Fermi level are averaged over about 0.1 eV.", "A label such as Ag1 counts that element's sites, in the structure's order.", "The formation energy is relative to bcc Ba, fcc Ag and rhombohedral Bi."], "caution": "Some of these results are doubtful; see the notes after them.", "structure": {"origin_choice": 2, "cell": {"a": 4.889, "c": 12.046}, "sites": [["Ba", "2c", 0.25, 0.25, 0.2379], ["Ag", "2a", 0.75, 0.25, 0], ["Ag", "2c", 0.25, 0.25, 0.6375], ["Bi", "2b", 0.75, 0.25, 0.5], ["Bi", "2c", 0.25, 0.25, 0.8685]], "relaxed_in": "r²SCAN+rVV10", "before_relaxation": {"source": "a calculated one from the Open Quantum Materials Database", "space_group": "P4/nmm", "origin_choice": 2, "cell": {"a": 5.009, "c": 11.972}, "sites": [["Ba", "2c", 0.25, 0.25, 0.2398], ["Ag", "2a", 0.75, 0.25, 0], ["Ag", "2c", 0.25, 0.25, 0.6341], ["Bi", "2b", 0.75, 0.25, 0.5], ["Bi", "2c", 0.25, 0.25, 0.8704]]}}, "values": {"formation_energy_eV_per_atom": -0.472, "energy_above_hull_meV_per_atom": 18, "cohesive_energy_eV_per_atom": 3.2, "band_gap_eV": 0.0, "states_at_fermi_level_per_eV_per_atom": 0.31, "unenhanced_sommerfeld_coefficient_mJ_per_K2_per_mol_of_atoms": 0.73, "density_g_per_cm3": 8.89, "volume_Å3_per_atom": 28.79, "magnetic_order": "none", "formation_energy_with_spin_orbit_eV_per_atom": -0.457, "band_gap_with_spin_orbit_eV": 0.0, "states_at_fermi_level_with_spin_orbit_per_eV_per_atom": 0.31, "dimensions_of_bonding": 3, "is_polar": false, "nearest_neighbours_Å": {"Ag–Bi": 2.78, "Ba–Bi": 3.69}, "neighbours": {"Ba": "8 Bi (4 at 3.69 and 4 at 3.99 Å) and 8 Ag at 3.77 Å [1 more Bi at 4.45 Å]", "Ag1": "4 Bi at 2.91 Å, 4 Ag at 3.46 Å and 4 Ba at 3.77 Å", "Ag2": "5 Bi (1 at 2.78 and 4 at 2.95 Å) and 4 Ba at 3.77 Å", "Bi1": "4 Ag at 2.95 Å, 4 Bi at 3.46 Å and 4 Ba at 3.99 Å [distorted cuboctahedron]", "Bi2": "5 Ag (1 at 2.78 and 4 at 2.91 Å) and 4 Ba at 3.69 Å"}, "lowest_mixture_of_other_formulas": [{"formula": "BaBi2", "space_group": "P2_1/m", "share_of_atoms": 0.6, "formation_energy_eV_per_atom": -0.817, "structure_is_by_analogy": true}, {"formula": "Ag", "share_of_atoms": 0.4}], "energy_above_that_mixture_meV_per_atom": 18}, "notes_on_the_results": {"notes": ["Learned potentials relaxed some other structures of this formula and put them higher, and DFT didn't calculate them, so one may still be lower. The nearest is in space group I4/mmm, and is estimated to lie about 35 meV per atom higher.", "The relaxed crystal is itself among the listed phases, one from OQMD.", "No lower state came from starting with parallel spins."], "on_the_method": {"known_error": "On compounds with a large volume per atom in our tests, it missed measured formation enthalpies by 0.06 eV per atom and volumes by 1.7% on average. Its competing phases and elements may have used any of our builds. Put on one zero, their energies agreed within 0.13 meV per atom in nine of ten, but about one magnetic run in fifty ended in another state."}}, "run_times": {"relaxation_and_ground_state": ["The learned potential PET-MAD, first guess at the structure, which DFT may not use (10 atoms): 8 s on 4 vCPUs (AMD EPYC).", "Our DFT code, r²SCAN+rVV10 single point, 5 runs (10 atoms): from 8 s (100 k-points, light settings) to 16 s (294 k-points) on 4 vCPUs (AMD EPYC), summing to 64 s.", "Our DFT code, r²SCAN+rVV10 relaxation, 2 runs (10 atoms, 5 steps): 10 s (128 k-points) and 21 s (294 k-points) on 16 vCPUs (AMD EPYC).", "Our DFT code, r²SCAN+rVV10 single point with band energies (10 atoms, 192 k-points, bands at 102 k-points): 11 s on 16 vCPUs (AMD EPYC).", "Our DFT code, r²SCAN+rVV10 single point with density of states (10 atoms, 72 k-points, 576-point k-mesh for the density of states): 6 s on 16 vCPUs (AMD EPYC).", "Our DFT code, r²SCAN+rVV10+SOC single point with density of states (10 atoms, 72 k-points, 576-point k-mesh for the density of states): 24 s on 16 vCPUs (Intel Xeon).", "Together these used 24 vCPU-minutes."]}}